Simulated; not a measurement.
{"formula": "Li6MnFe2O6", "space_group": "C2/m", "property": "relaxed structure and formation energy", "method": {"name": "r²SCAN+U (U = 1.7 eV on Mn and 2.5 eV on Fe)", "program": "dft", "known_error": "On oxides and halides with a U in our tests, it missed measured formation enthalpies by 0.03 eV per atom and volumes by 1% on average. Its competing phases and elements may have used any of our builds. Put on one zero, their energies agreed within 0.13 meV per atom in nine of ten, but about one magnetic run in fifty ended in another state."}, "notes": ["A learned potential took the relaxation's first steps, and DFT finished it. No distortion of lower symmetry was looked for, except any that an order of spins or orbitals brings, so the crystal may be unstable against one.", "The hull is built from a list of measured and predicted phases of these elements, in the same method. Most of those were relaxed by a learned potential and then loosely by DFT, which in a few left the potential's cell as it was.", "The energies of the metals with a U, and of O₂, F₂ and Cl₂, each have a shift that is fitted to measured formation enthalpies.", "A label such as Li1 counts that element's sites, in the structure's order.", "The formation energy is relative to bcc Li, Mn's fitted energy, Fe's fitted energy and O₂'s fitted energy.", "In our tests on oxides, the gap in r²SCAN with a U missed measured ones by 0.5 eV on average, and was about as often too wide as too narrow.", "r²SCAN+U can choose the wrong magnetic order, or give one to a crystal that really has none."], "caution": "Some of these results are doubtful; see the notes after them.", "structure": {"cell": {"a": 11.507, "b": 3.257, "c": 7.594, "beta": 108.45}, "sites": [["Li", "4i", 0.0099, 0, 0.6536], ["Li", "4i", 0.3206, 0, 0.0103], ["Li", "4i", 0.3455, 0, 0.3258], ["Mn", "2a", 0, 0, 0], ["Fe", "4i", 0.3316, 0, 0.6692], ["O", "4i", 0.1454, 0, 0.536], ["O", "4i", 0.1926, 0, 0.133], ["O", "4i", 0.4806, 0, 0.2037]], "relaxed_in": "r²SCAN+U (U = 1.7 eV on Mn and 2.5 eV on Fe)", "before_relaxation": {"source": "a calculated one from the Materials Project", "space_group": "C2/m", "cell": {"a": 11.689, "b": 3.297, "c": 7.7, "beta": 108.14}, "sites": [["Li", "4i", 0.0098, 0, 0.6543], ["Li", "4i", 0.3209, 0, 0.0091], ["Li", "4i", 0.3456, 0, 0.3251], ["Mn", "2a", 0, 0, 0], ["Fe", "4i", 0.3312, 0, 0.6668], ["O", "4i", 0.1455, 0, 0.5343], ["O", "4i", 0.192, 0, 0.1348], ["O", "4i", 0.4804, 0, 0.2025]]}}, "values": {"formation_energy_eV_per_atom": -1.861, "energy_above_hull_meV_per_atom": 63, "band_gap_eV": 2.8, "gap_is_direct": false, "least_direct_gap_eV": 2.83, "density_g_per_cm3": 3.74, "volume_Å3_per_atom": 9.0, "magnetic_order": "ferrimagnetic", "kind_of_order_is_decided_in_this_method": false, "net_moment_μB_per_formula_unit": 3.0, "dimensions_of_bonding": 3, "is_polar": false, "nearest_neighbours_Å": {"Li–O": 1.9, "Fe–O": 2.06, "Mn–O": 2.12}, "neighbours": {"Li1, Li2 and Li3": "4 O at 1.90 to 2.05 Å [LiO₄ tetrahedron, angles 107 to 116°]", "Mn": "6 O (2 at 2.12 and 4 at 2.31 Å) [MnO₆ octahedron]", "Fe": "6 O at 2.06 to 2.33 Å [FeO₆ octahedron, uneven bonds]", "O1": "4 Li (1 at 1.91, 2 at 1.92 and 1 at 2.03 Å) and 3 Fe (1 at 2.06 and 2 at 2.33 Å)", "O2": "4 Li (1 at 1.90, 2 at 1.94 and 1 at 1.98 Å), 1 Mn at 2.12 Å and 2 Fe at 2.29 Å", "O3": "4 Li (2 at 1.94, 1 at 1.96 and 1 at 2.05 Å), 1 Fe at 2.07 Å and 2 Mn at 2.31 Å"}, "shortest_distances_of_other_pairs_Å": {"Li–Li": 2.27, "Li–Fe": 2.62, "Li–Mn": 2.65, "Mn–Fe": 3.1, "Fe–Fe": 3.12, "Mn–Mn": 3.26}, "lowest_mixture_of_other_formulas": [{"formula": "Li5FeO4", "space_group": "Pbca", "share_of_atoms": 0.667, "formation_energy_eV_per_atom": -2.015, "structure_is_from": "the Materials Project"}, {"formula": "LiMnO2", "space_group": "P2_1/c", "share_of_atoms": 0.267, "formation_energy_eV_per_atom": -2.177, "structure_is_by_analogy": true}, {"formula": "Fe", "share_of_atoms": 0.067}], "energy_above_that_mixture_meV_per_atom": 63}, "notes_on_the_results": {"notes": ["Through its 4 O, Li1 shares edges with 3 Li, 1 Mn and 2 Fe, and corners with 6 Li (Li–O–Li 107 to 114°), 2 Mn and 4 Fe. Through its 4 O, Li2 shares edges with 3 Li, 2 Mn and 1 Fe, and corners with 6 Li (Li–O–Li 107 to 114°), 1 Mn and 5 Fe. Through its 4 O, Li3 shares edges with 3 Li and 3 Fe, and corners with 6 Li (Li–O–Li 107 to 116°), 3 Mn and 3 Fe. Through its 6 O, Mn shares edges with 6 Li, 2 Mn and 4 Fe, and corners with 12 Li. Through its 6 O, Fe shares edges with 6 Li, 2 Mn and 4 Fe, and corners with 12 Li.", "The LiMnO₂ in the mixture lies 10 meV per atom below a measured form, which is in space group Pmmn (COD 4001898).", "Another structure of this formula, one from the Materials Project in space group C2, lies 1 meV per atom below the crystal, which counts as a tie, and has nearly the same volume.", "The lowest calculated mixture of competing phases rests on the fitted energy of Fe, with which that metal's compounds are usually off by 0.1 eV for each of its atoms, and seldom by over 0.3. Alloys and other metal-rich compounds of Fe are left out in r²SCAN+U, and one of them might lower the mixture.", "The magnetic order is undecided, since the lowest states are too close to rank with confidence.", "Occupations of the d shells' natural orbitals, out of 1 for each spin, with U = 2.5 eV on Fe and 1.7 eV on Mn: Mn, majority 1.00 × 3, 0.99 × 2 and minority 0.11, 0.08, 0.04 × 2, 0.03; Fe, majority 1.00 × 4, 0.99 and minority 0.99, 0.14, 0.07, 0.05 × 2.", "The electrons with a U may settle in several states, and this is the lowest that a search found in this cell.", "The band gap is indirect, from a point near k = (0.08, 0.47, −0.5) to a point near k = (1, 0.43, 0). Both edges of the gap belong to the minority spin. The least direct gap within one spin lies at a point near k = (0.03, 0.54, −0.09). Here k is in the reciprocal axes of the conventional cell."]}, "run_times": {"relaxation_and_ground_state": ["The learned potential PET-OMat, first guess at the structure, which DFT may not use (15 atoms): 7 s on 4 vCPUs (Intel Xeon).", "r²SCAN+U single point, 13 runs (spin-polarised): from 9 s (15 atoms, 36 k-points, light settings) to 31 s (30 atoms, 30 k-points, light settings) on 4 vCPUs (Intel Xeon), summing to 4.6 min.", "r²SCAN+U single point, 12 runs (spin-polarised): from 5 s (30 atoms, 30 k-points, light settings) to 33 s (30 atoms, 144 k-points) on 16 vCPUs (Intel Xeon), summing to 3.0 min.", "r²SCAN+U search for the lowest filling of the orbitals, 2 runs (15 atoms, 25 k-points, spin-polarised, light settings): 25 s to 1.8 min each on 4 vCPUs (Intel Xeon).", "r²SCAN+U relaxation, 3 runs (spin-polarised, 6 steps): from 14 s (30 atoms, 40 k-points) to 17 s (15 atoms, 81 k-points) on 16 vCPUs (Intel Xeon), summing to 47 s.", "r²SCAN+U single point with band energies, 3 runs (15 atoms, 288 k-points, spin-polarised): from 20 s (bands at 46 k-points) to 30 s (bands at 159 k-points) on 16 vCPUs (Intel Xeon), summing to 73 s.", "Together these used 1.8 vCPU-hours."]}}